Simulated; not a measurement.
{"formula": "CaAu2Al2", "space_group": "P4/nmm", "property": "electric field gradients and quadrupole couplings", "method": {"name": "r²SCAN", "program": "dft", "known_error": "In our tests on 74 crystals, 83 quadrupole couplings of various elements lay typically 10% from the measured ones, and within 25% four times in five, though small ones can be far off."}, "notes": ["Spin–orbit coupling is left out, which can move the gradients at and beside Au. In our tests it moved some heavy elements' by next to nothing, and Bi's in Bi₂Se₃ by over half."], "caution": "Some of these results are doubtful; see the notes after them.", "values": {"sites": null}, "structure": {"origin_choice": 2, "cell": {"a": 4.368, "c": 10.548}, "sites": [["Ca", "2c", 0.25, 0.25, 0.2493], ["Au", "2a", 0.75, 0.25, 0], ["Au", "2c", 0.25, 0.25, 0.6334], ["Al", "2b", 0.75, 0.25, 0.5], ["Al", "2c", 0.25, 0.25, 0.8712]], "relaxed_in": "r²SCAN", "starting_structure": "a calculated one from the Alexandria database"}, "ground_state": {"method": "r²SCAN", "program": "dft", "energy_above_hull_meV_per_atom": 0, "magnetic_order": "none"}, "notes_on_the_results": {"notes": ["The gradients are for atoms at rest. Vzz is the tensor's principal value of largest size, in 10²¹ V/m², and η its asymmetry. C_Q is the size of eQVzz/h, for ¹⁹⁷Au, which has spin 3/2 and Q = +547 mb (Stone, IAEA, INDC(NDS)-0833, 2021). A site's number counts its element's sites in the structure's order. None is given as a value, since a gradient at Au didn't settle.", "At Au1, Vzz = +1.86 along c and η = 0, so ¹⁹⁷Au has C_Q = 24.6 MHz and its NQR line at 12.3 MHz. A coarser mesh of k-points changes it by 24%.", "The gradient at Au2 didn't settle, since its Vzz of about +0.26 changes by 0.33 on a coarser mesh of k-points.", "By Löwdin's projections, Au1's d orbitals hold 9.61 electrons, and dxy + dx²−y² − (dxz + dyz)/2 − dz² is 0.00, with z along the axis of Vzz. These counts move charge from anions to cations, so they compare only between sites with like neighbours, and to about 0.03 electron. A positive imbalance makes Vzz more positive, but uneven p orbitals, which aren't counted, often outweigh it.", "Vzz at other sites: Ca +0.98, Al1 −0.40, Al2 −0.53.", "At another element's site that isn't called unsure, a coarser mesh of k-points may change the gradient by up to a quarter, or by 0.04 × 10²¹ V/m² where it is small."]}, "run_times": {"this_property": ["r²SCAN single point with electric field gradients, 2 runs (10 atoms, 800 eV cutoff): 19 s (968 k-points) and 46 s (1,960 k-points) on 16 vCPUs (AMD EPYC).", "r²SCAN single point (10 atoms, 432 k-points): 15 s on 4 vCPUs (AMD EPYC).", "Together these used 18 vCPU-minutes."]}}